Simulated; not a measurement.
{"formula": "Sr2AuZn7", "space_group": "P-4m2", "property": "plasma frequency and Fermi velocity", "method": {"name": "r²SCAN", "program": "The DFT code and BoltzTraP2 26.3.1", "known_error": "In our tests on 28 metals, its plasma frequencies missed the measured ones by 13% in the median and were mostly too high, most of all in the magnets Fe and FeSn, at 1.7 and 2.6 times the measured."}, "notes": ["BoltzTraP2 interpolated the bands from 1650 irreducible k-points. The sums over the Fermi surface are at 300 K, without spin–orbit coupling. The plasma frequency is Drude's, unscreened. All electrons are taken to have one mean free path λ, which isn't calculated. Correlations that make electrons heavier are left out."], "values": {"plasma_frequency_eV": 5.35, "rms_fermi_velocity_1e5_m_per_s": 6.73, "resistivity_times_mean_free_path_1e-16_ohm_m2": 12.5, "lowest_plasma_frequency_eV": 4.47, "highest_plasma_frequency_eV": 5.73, "resistivity_times_mean_free_path_along_best_axis_1e-16_ohm_m2": 10.6, "resistivity_times_mean_free_path_along_worst_axis_1e-16_ohm_m2": 19.8}, "structure": {"cell": {"a": 4.401, "c": 10.492}, "sites": [["Sr", "2g", 0, 0.5, 0.2505], ["Au", "1a", 0, 0, 0], ["Zn", "1b", 0.5, 0.5, 0], ["Zn", "1c", 0.5, 0.5, 0.5], ["Zn", "1d", 0, 0, 0.5], ["Zn", "2g", 0, 0.5, 0.6245], ["Zn", "2g", 0, 0.5, 0.8685]], "relaxed_in": "r²SCAN", "starting_structure": "a calculated one from the Alexandria database"}, "ground_state": {"method": "r²SCAN", "program": "dft", "energy_above_hull_meV_per_atom": 55, "magnetic_order": "none"}, "notes_on_the_results": {"notes": ["The plasma frequency is 5.73 eV in the ab plane and 4.47 along c, with a root mean square of 5.35. On their own k-mesh, these sums have 0.49 states per eV and atom at the Fermi level.", "The resistivity times λ is 10.6 × 10⁻¹⁶ Ω m² in the ab plane and 19.8 along c, with a harmonic mean of 12.5."]}, "run_times": {"this_property": ["r²SCAN single point with band energies (10 atoms, 256 k-points, bands at 50 k-points): 27 s on 4 vCPUs (AMD EPYC).", "r²SCAN single point with band energies, 9 runs (10 atoms, 256 k-points): from 13 s (bands at 105 k-points) to 35 s (bands at 320 k-points) on 16 vCPUs (AMD EPYC), summing to 4.1 min.", "BoltzTraP2, band interpolation and Boltzmann transport, 5 runs (10 atoms, 8 bands): from 8 s (50 irreducible k-points) to 28 s (1,650 irreducible k-points) on 4 vCPUs (AMD EPYC), summing to 71 s.", "Together these used 73 vCPU-minutes."]}}